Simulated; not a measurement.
{"formula": "YMnO3", "space_group": "P6_3/mmc", "property": "lattice thermal conductivity", "of": {"temperature_K": 300}, "method": {"name": "harmonic phonons by finite displacements in r²SCAN+U", "program": "Our DFT code for the forces and phonopy 4.13 for the interpolation, with our own scripts for the force constants and sums", "known_error": "In our tests of r²SCAN, 11 of 136 crystals with a measured structure had an imaginary mode, and in 7 crystals whose lowest mode was at 20i to 73i cm⁻¹, VASP's lay within 9 cm⁻¹ of it."}, "notes": ["Its magnetic state has less symmetry than its space group, as has any distortion that comes with it, which can split modes, and where it makes two kinds of one named point, the softer is listed.", "The remaining notes are on the crystal's structure and ground state.", "A real form can lie above another if it is made at high pressure or temperature. DFT can also misrank two forms, as r²SCAN puts rutile above anatase, and hcp Co above bcc.", "In our tests on oxides, the gap in r²SCAN with a U missed measured ones by 0.5 eV on average, and was about as often too wide as too narrow.", "r²SCAN+U can choose the wrong magnetic order, or give one to a crystal that really has none."], "caution": "Some of these results are doubtful; see the notes after them.", "structure": {"cell": {"a": 3.582, "c": 11.252}, "sites": [["Y", "2a", 0, 0, 0], ["Mn", "2c", "1/3", "2/3", 0.25], ["O", "2b", 0, 0, 0.25], ["O", "4f", "1/3", "2/3", 0.0846]], "relaxed_in": "r²SCAN+U (U = 1.7 eV on Mn)", "starting_structure": "a calculated one from the Materials Project"}, "values": {"conductivity_W_per_m_K": null}, "ground_state": {"method": "r²SCAN+U", "program": "our DFT code", "energy_above_hull_meV_per_atom": 22, "magnetic_order": "antiferromagnetic"}, "notes_on_the_results": {"notes": ["No conductivity was calculated, since the Boltzmann equation needs every phonon to be real.", "There are imaginary modes at 4 of the 6 wavevectors that were calculated. The lowest calculated mode is 126i cm⁻¹ at M. It has 67% of its kinetic energy on Y and 33% on O, and moves the atoms mostly along c. O moves furthest. So the crystal would distort at 0 K, unless zero-point motion prevents it. Heat can make such a structure stable, which harmonic phonons can't show.", "The remaining notes are on the crystal's structure and ground state.", "The crystal lies 22 meV per atom above another structure of this formula, a measured one (COD 2011820) in space group P6_3cm.", "In its magnetic order, a distortion strains the crystal by up to 0.3%, which is averaged out in the structure that is given."]}, "run_times": {"this_property": ["Our DFT code, r²SCAN+U single point, 47 runs (spin-polarised): from 15 s (20 atoms, 96 k-points) to 1.8 min (40 atoms, 48 k-points) on 16 vCPUs (AMD EPYC), summing to 46 min.", "Our DFT code, PBEsol+U single point, 5 runs (20 atoms, spin-polarised): from 9 s (24 k-points, light settings) to 36 s (162 k-points) on 4 vCPUs (AMD EPYC), summing to 92 s.", "Our DFT code, PBEsol+U search for the lowest filling of the orbitals, 2 runs (20 atoms, 18 k-points, spin-polarised, light settings): 10 s each on 4 vCPUs (AMD EPYC).", "Our DFT code, PBEsol+U relaxation (20 atoms, 72 k-points, spin-polarised, 6 steps): 29 s on 16 vCPUs (AMD EPYC).", "Our DFT code, PBEsol+U single point with band energies, 2 runs (20 atoms, 162 k-points, spin-polarised): 15 s (bands at 8 k-points) and 21 s (bands at 78 k-points) on 16 vCPUs (AMD EPYC).", "Our DFT code, PBEsol+U DFPT permittivity and Born charges with their ground state (20 atoms, 135 k-points, 960-point k-mesh for the field's response in a reduced basis, spin-polarised): 6.9 min on 32 vCPUs (AMD EPYC).", "phonopy, phonon spectrum and thermal properties from given force constants (10 atoms): 3 s on 4 vCPUs (AMD EPYC).", "phonopy, phonon density of states from given force constants (10 atoms): 2 s on 4 vCPUs (AMD EPYC).", "Together these used 16 vCPU-hours."]}}